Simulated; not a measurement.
{"formula": "Ca2FeSbO6", "space_group": "P2_1/c", "property": "effective masses", "method": {"name": "r²SCAN+U without spin–orbit coupling or phonons, as the bare bands' conductivity masses, averaged over each edge's carriers at 300 K", "program": "The DFT code and BoltzTraP2 26.3.1", "known_error": "We have no test on magnets, whose masses depend strongly on the functional and the U."}, "notes": ["A carrier's mass is the harmonic mean over directions.", "The distance to the next band is the least at one k-point, among the states within 0.1 eV of the edge.", "The masses are averaged over magnetic domains.", "The moments are held in their order, which a real crystal may have lost at 300 K. Another order, even of nearly the same energy, can halve or double a heavy mass.", "These masses can depend strongly on the U, and with the same U two codes differed by a quarter in one of our tests. Real carriers in such a crystal may hop as small polarons, which are left out.", "The remaining notes are on the crystal's structure and ground state.", "In our tests on oxides, the gap in r²SCAN with a U missed measured ones by 0.5 eV on average, and was about as often too wide as too narrow.", "r²SCAN+U can choose the wrong magnetic order, or give one to a crystal that really has none."], "structure": {"cell": {"a": 5.429, "b": 5.559, "c": 9.442, "beta": 124.93}, "sites": [["Ca", "4e", 0.2373, 0.0496, 0.7494], ["Fe", "2a", 0, 0, 0], ["Sb", "2d", 0.5, 0, 0.5], ["O", "4e", 0.1593, 0.2024, 0.4534], ["O", "4e", 0.2522, 0.7082, 0.4518], ["O", "4e", 0.3433, 0.0284, 0.2525]], "relaxed_in": "r²SCAN+U (U = 2.5 eV on Fe)", "starting_structure": "a calculated one from the Materials Project"}, "values": {"electron_mass_mₑ": 2.0, "electron_masses_by_direction_mₑ": {"at 10° from the normal to the ab plane": 1.6, "along b": 2.3, "at 10° from a": 2.5}, "electron_density_of_states_mass_mₑ": 1.9, "effective_density_of_conduction_states_at_300_K_per_cm3": 6.4e+19, "distance_to_the_next_conduction_band_of_its_spin_eV": 0.08, "hole_mass_mₑ": 1.4, "hole_masses_by_direction_mₑ": {"at 2° from the normal to the ab plane": 0.88, "along b": 1.9, "at 2° from a": 2.0}, "hole_density_of_states_mass_mₑ": 2.4, "effective_density_of_valence_states_at_300_K_per_cm3": 9.1e+19, "distance_to_the_next_valence_band_of_its_spin_eV": 0.13}, "ground_state": {"method": "r²SCAN+U", "program": "dft", "energy_above_hull_meV_per_atom": 0, "magnetic_order": "antiferromagnetic"}, "notes_on_the_results": {"notes": ["The magnetic cell is twice as large as the crystal's primitive cell. That folds the bands, so the next band can be the same one, brought from another wavevector."]}, "run_times": {"this_property": ["r²SCAN+U single point with band energies, 5 runs (40 atoms, 96 k-points, spin-polarised): from 79 s (bands at 68 k-points) to 3.0 min (bands at 320 k-points) on 16 vCPUs (AMD EPYC), summing to 11 min.", "BoltzTraP2, band interpolation and Boltzmann transport (40 atoms, 20 bands, 589 irreducible k-points): 8 s on 4 vCPUs (AMD EPYC).", "Together these used 3.0 vCPU-hours."]}}